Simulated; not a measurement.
{"formula": "Sr2Ir2O7", "space_group": "Fd-3m", "property": "surface energy and work function", "of": {"face": "(1 1 0)", "terminations": ["SrO2 (out of SrIrO3), with 2 O at 1.42 Å beneath it as cut", "IrO (out of SrIrO3), with 2 O at 1.42 Å beneath it as cut"]}, "method": {"name": "r²SCAN on a slab", "program": "dft"}, "notes": ["The cut shares one plane's atoms unevenly between the two sides, and a face that ends in a whole plane can have very different values.", "The cut breaks 10.4 Sr–O (2.26 to 2.65 Å) and 7.8 Ir–O (1.97 Å) bonds per nm², for the two new faces together.", "The slab's two sides differ, so its energy and stress are their means, and any pair of numbers is in the order of the terminations.", "The slab is bare and stoichiometric. A learned potential (PET-OMat) chose its cut and starting positions, from which r²SCAN relaxed it, with its middle held.", "The values leave out spin–orbit coupling.", "The remaining notes are on the crystal's structure and ground state.", "Without a U, r²SCAN can turn an insulating oxide or halide with moments into a metal.", "r²SCAN can give a metal moments that are too large, or that the real one lacks, and can choose the wrong order."], "caution": "Some of these results are doubtful; see the notes after them.", "values": {"mean_surface_energy_J_per_m2": null, "work_function_eV": null}, "structure": {"origin_choice": 2, "cell": {"a": 10.43}, "sites": [["Sr", "16c", 0, 0, 0], ["Ir", "16d", 0.5, 0.5, 0.5], ["O", "8a", 0.125, 0.125, 0.125], ["O", "48f", 0.433, 0.125, 0.125]], "relaxed_in": "r²SCAN", "starting_structure": "a calculated one from the Alexandria database", "slab": {"atoms": 66, "thickness_A": 11.1, "surface_cell": {"a": 7.37, "b": 10.43, "gamma": 90.0}}}, "ground_state": {"method": "r²SCAN", "program": "dft", "energy_above_hull_meV_per_atom": 70, "magnetic_order": "ferromagnetic"}, "notes_on_the_results": {"notes": ["The slab, or the cell that it's set against, may not have kept the crystal's state of spins and orbitals. So its figures are unreliable, and none is given as a value.", "The remaining notes are on the crystal's structure and ground state.", "The crystal lies 70 meV per atom above another structure of this formula, one built by analogy with a form of Sr₂Sb₂O₇, in space group Imma.", "Spin–orbit coupling takes the ground state's density of states at the Fermi level from 0.55 to 0.39 per eV per atom. So large a change may come from a sharp peak, and is then unreliable."], "on_the_method": {"known_error": "None applies, since it gives no value."}}, "run_times": {"this_property": ["The learned potential PET-OMat, first guess at the structure, which DFT may not use (22 atoms): 8 s on 4 vCPUs (Intel Xeon).", "The learned potential PET-OMat, screening and relaxations of candidate slabs, 4 runs: from 68 s to 4.2 min (both of those: at most 96 atoms, 1 face) on 16 vCPUs, summing to 11 min.", "r²SCAN relaxation in a fixed cell, 4 runs (spin-polarised, cell with vacuum): from 71 s (44 atoms, 25 k-points, 5 steps) to 5.2 min (44 atoms, 25 k-points, 21 steps) on 16 vCPUs (AMD EPYC), summing to 13 min.", "r²SCAN single point, 5 runs (spin-polarised): from 86 s (22 atoms, 832 k-points) to 4.6 min (66 atoms, 48 k-points, cell with vacuum) on 16 vCPUs (AMD EPYC), summing to 14 min.", "r²SCAN single point, 2 runs (22 atoms, spin-polarised): 72 s (704 k-points) and 80 s (864 k-points) on 16 vCPUs (AMD EPYC).", "Together these used 11 vCPU-hours.", "These runs were for 4 cuts of its faces together."]}}